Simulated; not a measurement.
{"formula": "La2Ni2Sn", "space_group": "C2/c", "property": "relaxed structure and formation energy", "method": {"name": "r²SCAN", "program": "dft", "known_error": "On alloys and other crystals with few anions or none in our tests, it missed measured formation enthalpies by 0.05 eV per atom and volumes by 1.5% on average. Its competing phases and elements may have used any of our builds. Put on one zero, their energies agreed within 0.13 meV per atom in nine of ten, but about one magnetic run in fifty ended in another state."}, "notes": ["The values with spin–orbit coupling rest on a further run, with no atom moved. All the others leave it out.", "The hull is built from a list of measured and predicted phases of these elements, in the same method. Most of those were relaxed by a learned potential and then loosely by DFT, which in a few left the potential's cell as it was.", "In our tests the cohesive energies of 22 transition metals missed by 0.4 eV per atom on average, and a compound carries its elements' errors in proportion.", "The states at the Fermi level are averaged over about 0.1 eV.", "The formation energy is relative to double hcp La, ferromagnetic fcc Ni and grey Sn.", "r²SCAN puts grey tin, the reference for Sn, about 0.1 eV per atom too far below white tin, the metal (against the real difference in Mehl et al., arXiv:2010.07168). So a metal's formation energy can be about 0.1 eV too high for each Sn atom, as our fit to measured intermetallics also finds, with a wide scatter. That changes its energy above the hull only where elemental Sn is a competing phase."], "values": {"formation_energy_eV_per_atom": -0.524, "energy_above_hull_meV_per_atom": 52, "cohesive_energy_eV_per_atom": 4.61, "band_gap_eV": 0.0, "states_at_fermi_level_per_eV_per_atom": 0.6, "unenhanced_sommerfeld_coefficient_mJ_per_K2_per_mol_of_atoms": 1.41, "density_g_per_cm3": 7.67, "volume_Å3_per_atom": 22.24, "magnetic_order": "none", "formation_energy_with_spin_orbit_eV_per_atom": -0.526, "band_gap_with_spin_orbit_eV": 0.0, "states_at_fermi_level_with_spin_orbit_per_eV_per_atom": 0.6, "dimensions_of_bonding": 3, "is_polar": false, "nearest_neighbours_Å": {"Ni–Ni": 2.45, "Ni–Sn": 2.73, "La–Ni": 3.0}, "neighbours": {"La": "6 Ni at 3.00 to 3.19 Å, 4 Sn (1 at 3.37, 2 at 3.38 and 1 at 3.40 Å) and 5 La (2 at 3.60, 1 at 3.73 and 2 at 3.76 Å)", "Ni": "1 Ni at 2.45 Å, 2 Sn at 2.73 and 2.81 Å and 6 La at 3.00 to 3.19 Å", "Sn": "4 Ni (2 at 2.73 and 2 at 2.81 Å) and 8 La (2 at 3.37, 4 at 3.38 and 2 at 3.40 Å)"}, "lowest_mixture_of_other_formulas": [{"formula": "La4Sn3", "space_group": "I-43d", "share_of_atoms": 0.467, "formation_energy_eV_per_atom": -0.931, "structure_is_by_analogy": true}, {"formula": "La2Ni7", "space_group": "P6_3/mmc", "share_of_atoms": 0.353, "formation_energy_eV_per_atom": -0.257, "structure_is_from": "the Materials Project"}, {"formula": "La7Ni16", "space_group": "I-42m", "share_of_atoms": 0.18, "formation_energy_eV_per_atom": -0.278, "structure_is_from": "the Materials Project"}], "energy_above_that_mixture_meV_per_atom": 52}, "structure": {"cell": {"a": 9.983, "b": 5.653, "c": 8.193, "beta": 105.83}, "sites": [["La", "8f", 0.148, 0.159, 0.1514], ["Ni", "8f", 0.1435, 0.3576, 0.4994], ["Sn", "4e", 0, 0.6561, 0.25]], "relaxed_in": "r²SCAN", "before_relaxation": {"source": "a guess, made by putting other elements into a known structure and scaling its cell", "space_group": "C2/c", "cell": {"a": 9.89, "b": 5.572, "c": 8.274, "beta": 105.82}, "sites": [["La", "8f", 0.15, 0.1494, 0.1512], ["Ni", "8f", 0.1293, 0.3733, 0.4948], ["Sn", "4e", 0, 0.6828, 0.25]]}}, "notes_on_the_results": {"notes": ["DFT reaches this structure both by itself and after a learned potential has taken the relaxation's first steps. No distortion of lower symmetry was looked for, except any that an order of spins or orbitals brings, so the crystal may be unstable against one.", "Another structure of this formula, one built by analogy with a form of Pr₂Ni₂Sn, in space group Immm, lies 6 meV per atom below the crystal. That structure has a formation energy of −0.529 eV per atom and 22.2 Å³ per atom, and is listed with 5 atoms in its primitive cell. On its own mesh of k-points, that structure's gap is zero in r²SCAN.", "No lower state came from starting with parallel or opposed spins."]}, "run_times": {"relaxation_and_ground_state": ["The learned potential PET-OMat, first guess at the structure, which DFT may not use (10 atoms): 17 s on 4 vCPUs (Intel Xeon).", "r²SCAN single point, 3 runs (10 atoms): from 31 s (48 k-points, spin-polarised) to 32 s (192 k-points, light settings) on 4 vCPUs (Intel Xeon), summing to 95 s.", "r²SCAN single point, 9 runs: from 8 s to 32 s (both of those: 10 atoms, 192 k-points, spin-polarised, light settings) on 16 vCPUs, summing to 2.6 min.", "r²SCAN relaxation, 2 runs (10 atoms, 5 steps): 9 s (75 k-points) and 18 s (192 k-points) on 16 vCPUs (Intel Xeon).", "r²SCAN single point with band energies (10 atoms, 200 k-points, bands at 297 k-points): 23 s on 16 vCPUs (Intel Xeon).", "r²SCAN single point with density of states (10 atoms, 90 k-points, 720-point k-mesh for the density of states): 18 s on 16 vCPUs (Intel Xeon).", "r²SCAN+SOC single point with density of states (10 atoms, 90 k-points, 720-point k-mesh for the density of states): 55 s on 16 vCPUs (Intel Xeon).", "Together these used 82 vCPU-minutes."]}}